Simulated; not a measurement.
{"formula": "Ti4Nb2Mo", "space_group": "P-1", "property": "magnetic ground state among collinear orders", "method": {"name": "r²SCAN", "program": "dft", "known_error": "On metals with no moment on V to Ni or in an f shell in our tests, it told rightly whether a magnet has a net moment or is an antiferromagnet in 4 of 7, gave moments to 7 of 18 that have no magnetic order, and made weak magnets' moments several times too large. Its competing phases and elements may have used any of our builds. Put on one zero, their energies agreed within 0.13 meV per atom in nine of ten, but about one magnetic run in fifty ended in another state."}, "values": {"magnetic_order": "none", "kind_of_order_is_decided_in_this_method": true, "net_moment_μB_per_formula_unit": 0.0}, "structure": {"cell": {"a": 2.859, "b": 6.949, "c": 6.999, "alpha": 116.02, "beta": 98.26, "gamma": 99.39}, "sites": [["Ti", "2i", 0.2108, 0.7243, 0.1397], ["Ti", "2i", 0.445, 0.5826, 0.7258], ["Nb", "2i", 0.0977, 0.8595, 0.5782], ["Mo", "1a", 0, 0, 0]], "relaxed_in": "r²SCAN", "starting_structure": "a calculated one from the Alexandria database"}, "ground_state": {"method": "r²SCAN", "program": "dft", "energy_above_hull_meV_per_atom": 44}, "notes_on_the_results": {"notes": ["No lower state came from starting with parallel or opposed spins."]}}